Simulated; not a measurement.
{"series": "X• + H₂ → X–H + H (X is the site's own atom), at the dangling bond that H111 leaves in a stack of SiO₂ on Si(001) (model 3), and in stacks of the same bonding, by the channel's share of Ge", "what_changes": "the channel's share of Ge", "about": "These values are gathered from the members' own records, and the series may have further members that aren't given here. A pair of members is compared in the methods that have both. The methods disagree on it if two put it in opposite orders, each by more than any stated margin, and it's otherwise too close to tell if one is within that margin. Signs are counted likewise. A percentage is null where the mean size is within the margin. Agreement between methods doesn't show that they're right.", "quantities": [{"quantity": "the barrier from the start, in eV", "methods_and_checks": [{"for": ["0%: a dangling bond on Si, backed by two Si and one O, with Si"], "about": "Plane-wave PAW DFT, with waves that fade out about a cutoff of 510 eV and end at 561, the one k-point (¼, ¼, ¼) and 0.01 eV of Gaussian smearing. A learned potential proposed each route, and r²SCAN and HSE06 each relaxed its ends and its elastic band, unless a member's note says otherwise. The other hybrids are single points on HSE06's path, and the other functionals on r²SCAN's. Each member has its own lowest route, so the partner atoms can differ, as well as what the series changes. A route has a start and an end. Each is this route's own local minimum, with the reactants or the products side by side, and their lowest form can lie well under it. A site alone was relaxed once from the clean stack's structure, with no search for lower forms. Against 10 measured activation energies of H₂'s reaction with dangling bonds and of the H's loss, with zero-point terms, HSE06 was 0.35 eV off on average (16% of their size). That missed our marks, but beat predicting no change between like cases. The others' mean misses were: HISS 0.36 eV (17%), r²SCAN 0.39 eV (18%). At the Si and Ge of a channel, its barriers counted from H₂ in the gas were on average 0.33 eV too low (21%), and its energies to free an H atom 0.48 eV too high (18%). Some of the measured barriers count from H₂ dissolved in the oxide, which could move that first error by 0.1 eV (6%) either way. Those are all in Si, SiGe, SiC or SiO₂, and no other material's, passivant's or step's energy was checked. On SiO₂ on Si(001) (model 3): The disorder of so small a cell leaves a built-in field of about 0.5 V/nm in the film, in HSE06, which shifts its levels with depth."}, {"for": ["25%: a dangling bond on Si, backed by two Si and one O, with Si₀.₇₅Ge₀.₂₅"], "about": "Plane-wave PAW DFT, with waves that fade out about a cutoff of 510 eV and end at 561, the one k-point (¼, ¼, ¼) and 0.01 eV of Gaussian smearing. A learned potential proposed each route, and r²SCAN and HSE06 each relaxed its ends and its elastic band, unless a member's note says otherwise. The other hybrids are single points on HSE06's path, and the other functionals on r²SCAN's. Each member has its own lowest route, so the partner atoms can differ, as well as what the series changes. A route has a start and an end. Each is this route's own local minimum, with the reactants or the products side by side, and their lowest form can lie well under it. A site alone was relaxed once from the clean stack's structure, with no search for lower forms. Against 10 measured activation energies of H₂'s reaction with dangling bonds and of the H's loss, with zero-point terms, HSE06 was 0.35 eV off on average (16% of their size). That missed our marks, but beat predicting no change between like cases. The others' mean misses were: HISS 0.36 eV (17%), r²SCAN 0.39 eV (18%). At the Si and Ge of a channel, its barriers counted from H₂ in the gas were on average 0.33 eV too low (21%), and its energies to free an H atom 0.48 eV too high (18%). Some of the measured barriers count from H₂ dissolved in the oxide, which could move that first error by 0.1 eV (6%) either way. Those are all in Si, SiGe, SiC or SiO₂, and no other material's, passivant's or step's energy was checked. On SiO₂ on strained Si₀.₇₅Ge₀.₂₅(001): The disorder of so small a cell leaves a built-in field of about 0.5 V/nm in the film, in HSE06, which shifts its levels with depth. The alloy's order has two planes of pure Si and two of half Ge in turn, which a trend with depth will follow. The three planes beside interface 2 have no Ge."}, {"for": ["50%: a dangling bond on Si, backed by one Ge, one O and one Si, with Si₀.₅Ge₀.₅"], "about": "Plane-wave PAW DFT, with waves that fade out about a cutoff of 510 eV and end at 561, the one k-point (¼, ¼, ¼) and 0.01 eV of Gaussian smearing. A learned potential proposed each route, and r²SCAN and HSE06 each relaxed its ends and its elastic band, unless a member's note says otherwise. The other hybrids are single points on HSE06's path, and the other functionals on r²SCAN's. Each member has its own lowest route, so the partner atoms can differ, as well as what the series changes. A route has a start and an end. Each is this route's own local minimum, with the reactants or the products side by side, and their lowest form can lie well under it. A site alone was relaxed once from the clean stack's structure, with no search for lower forms. Against 10 measured activation energies of H₂'s reaction with dangling bonds and of the H's loss, with zero-point terms, HSE06 was 0.35 eV off on average (16% of their size). That missed our marks, but beat predicting no change between like cases. The others' mean misses were: HISS 0.36 eV (17%), r²SCAN 0.39 eV (18%). At the Si and Ge of a channel, its barriers counted from H₂ in the gas were on average 0.33 eV too low (21%), and its energies to free an H atom 0.48 eV too high (18%). Some of the measured barriers count from H₂ dissolved in the oxide, which could move that first error by 0.1 eV (6%) either way. Those are all in Si, SiGe, SiC or SiO₂, and no other material's, passivant's or step's energy was checked. On SiO₂ on strained Si₀.₅Ge₀.₅(001): The disorder of so small a cell leaves a built-in field of about 0.5 V/nm in the film, in HSE06, which shifts its levels with depth."}], "members": [{"member": "0%: a dangling bond on Si, backed by two Si and one O, with Si", "note": "In HSE06 and r²SCAN the H that is given off ends bonded to Si12, and not as a free atom.", "HSE06": 0.47, "HISS": 0.62, "LC-ωPBE": 0.76, "r²SCAN": 0.43, "r²SCAN+rVV10": 0.43, "RPBE": 0.36}, {"member": "25%: a dangling bond on Si, backed by two Si and one O, with Si₀.₇₅Ge₀.₂₅", "note": "In HSE06 and r²SCAN the H that is given off ends bonded to Si12, and not as a free atom.", "HSE06": 0.47, "HISS": 0.62, "LC-ωPBE": 0.76, "r²SCAN": 0.42, "r²SCAN+rVV10": 0.43, "RPBE": 0.36}, {"member": "50%: a dangling bond on Si, backed by one Ge, one O and one Si, with Si₀.₅Ge₀.₅", "note": "In HSE06 and r²SCAN the H that is given off ends bonded to Si12, and not as a free atom.", "HSE06": 0.45, "HISS": 0.61, "LC-ωPBE": 0.76, "r²SCAN": 0.4, "r²SCAN+rVV10": 0.4, "RPBE": 0.33}], "agreement": {"margin": 0.05, "all methods": {"on_each_member's_sign": {"agree": 3, "disagree": 0}, "on_each_pair's_order": {"agree": 0, "disagree": 0, "too_close_to_tell": 3}}, "HISS against HSE06": {"on_each_member's_sign": {"agree": 3, "disagree": 0}, "on_each_pair's_order": {"agree": 0, "disagree": 0, "too_close_to_tell": 3}, "mean_difference": 0.153, "mean_absolute_difference_as_percent_of_the_mean_size": 33.1, "mean_absolute_difference_in_changes_between_members_as_percent_of_their_mean_size": null}, "LC-ωPBE against HSE06": {"on_each_member's_sign": {"agree": 3, "disagree": 0}, "on_each_pair's_order": {"agree": 0, "disagree": 0, "too_close_to_tell": 3}, "mean_difference": 0.297, "mean_absolute_difference_as_percent_of_the_mean_size": 64.0, "mean_absolute_difference_in_changes_between_members_as_percent_of_their_mean_size": null}, "r²SCAN against HSE06": {"on_each_member's_sign": {"agree": 3, "disagree": 0}, "on_each_pair's_order": {"agree": 0, "disagree": 0, "too_close_to_tell": 3}, "mean_difference": -0.0467, "mean_absolute_difference_as_percent_of_the_mean_size": 10.1, "mean_absolute_difference_in_changes_between_members_as_percent_of_their_mean_size": null}, "r²SCAN+rVV10 against HSE06": {"on_each_member's_sign": {"agree": 3, "disagree": 0}, "on_each_pair's_order": {"agree": 0, "disagree": 0, "too_close_to_tell": 3}, "mean_difference": -0.0433, "mean_absolute_difference_as_percent_of_the_mean_size": 9.4, "mean_absolute_difference_in_changes_between_members_as_percent_of_their_mean_size": null}, "RPBE against HSE06": {"on_each_member's_sign": {"agree": 3, "disagree": 0}, "on_each_pair's_order": {"agree": 0, "disagree": 0, "too_close_to_tell": 3}, "mean_difference": -0.113, "mean_absolute_difference_as_percent_of_the_mean_size": 24.5, "mean_absolute_difference_in_changes_between_members_as_percent_of_their_mean_size": null}}}, {"quantity": "the reverse barrier, in eV", "methods_and_checks": [{"for": ["0%: a dangling bond on Si, backed by two Si and one O, with Si"], "about": "Plane-wave PAW DFT, with waves that fade out about a cutoff of 510 eV and end at 561, the one k-point (¼, ¼, ¼) and 0.01 eV of Gaussian smearing. A learned potential proposed each route, and r²SCAN and HSE06 each relaxed its ends and its elastic band, unless a member's note says otherwise. The other hybrids are single points on HSE06's path, and the other functionals on r²SCAN's. Each member has its own lowest route, so the partner atoms can differ, as well as what the series changes. A route has a start and an end. Each is this route's own local minimum, with the reactants or the products side by side, and their lowest form can lie well under it. A site alone was relaxed once from the clean stack's structure, with no search for lower forms. Against 10 measured activation energies of H₂'s reaction with dangling bonds and of the H's loss, with zero-point terms, HSE06 was 0.35 eV off on average (16% of their size). That missed our marks, but beat predicting no change between like cases. The others' mean misses were: HISS 0.36 eV (17%), r²SCAN 0.39 eV (18%). At the Si and Ge of a channel, its barriers counted from H₂ in the gas were on average 0.33 eV too low (21%), and its energies to free an H atom 0.48 eV too high (18%). Some of the measured barriers count from H₂ dissolved in the oxide, which could move that first error by 0.1 eV (6%) either way. Those are all in Si, SiGe, SiC or SiO₂, and no other material's, passivant's or step's energy was checked. On SiO₂ on Si(001) (model 3): The disorder of so small a cell leaves a built-in field of about 0.5 V/nm in the film, in HSE06, which shifts its levels with depth."}, {"for": ["25%: a dangling bond on Si, backed by two Si and one O, with Si₀.₇₅Ge₀.₂₅"], "about": "Plane-wave PAW DFT, with waves that fade out about a cutoff of 510 eV and end at 561, the one k-point (¼, ¼, ¼) and 0.01 eV of Gaussian smearing. A learned potential proposed each route, and r²SCAN and HSE06 each relaxed its ends and its elastic band, unless a member's note says otherwise. The other hybrids are single points on HSE06's path, and the other functionals on r²SCAN's. Each member has its own lowest route, so the partner atoms can differ, as well as what the series changes. A route has a start and an end. Each is this route's own local minimum, with the reactants or the products side by side, and their lowest form can lie well under it. A site alone was relaxed once from the clean stack's structure, with no search for lower forms. Against 10 measured activation energies of H₂'s reaction with dangling bonds and of the H's loss, with zero-point terms, HSE06 was 0.35 eV off on average (16% of their size). That missed our marks, but beat predicting no change between like cases. The others' mean misses were: HISS 0.36 eV (17%), r²SCAN 0.39 eV (18%). At the Si and Ge of a channel, its barriers counted from H₂ in the gas were on average 0.33 eV too low (21%), and its energies to free an H atom 0.48 eV too high (18%). Some of the measured barriers count from H₂ dissolved in the oxide, which could move that first error by 0.1 eV (6%) either way. Those are all in Si, SiGe, SiC or SiO₂, and no other material's, passivant's or step's energy was checked. On SiO₂ on strained Si₀.₇₅Ge₀.₂₅(001): The disorder of so small a cell leaves a built-in field of about 0.5 V/nm in the film, in HSE06, which shifts its levels with depth. The alloy's order has two planes of pure Si and two of half Ge in turn, which a trend with depth will follow. The three planes beside interface 2 have no Ge."}, {"for": ["50%: a dangling bond on Si, backed by one Ge, one O and one Si, with Si₀.₅Ge₀.₅"], "about": "Plane-wave PAW DFT, with waves that fade out about a cutoff of 510 eV and end at 561, the one k-point (¼, ¼, ¼) and 0.01 eV of Gaussian smearing. A learned potential proposed each route, and r²SCAN and HSE06 each relaxed its ends and its elastic band, unless a member's note says otherwise. The other hybrids are single points on HSE06's path, and the other functionals on r²SCAN's. Each member has its own lowest route, so the partner atoms can differ, as well as what the series changes. A route has a start and an end. Each is this route's own local minimum, with the reactants or the products side by side, and their lowest form can lie well under it. A site alone was relaxed once from the clean stack's structure, with no search for lower forms. Against 10 measured activation energies of H₂'s reaction with dangling bonds and of the H's loss, with zero-point terms, HSE06 was 0.35 eV off on average (16% of their size). That missed our marks, but beat predicting no change between like cases. The others' mean misses were: HISS 0.36 eV (17%), r²SCAN 0.39 eV (18%). At the Si and Ge of a channel, its barriers counted from H₂ in the gas were on average 0.33 eV too low (21%), and its energies to free an H atom 0.48 eV too high (18%). Some of the measured barriers count from H₂ dissolved in the oxide, which could move that first error by 0.1 eV (6%) either way. Those are all in Si, SiGe, SiC or SiO₂, and no other material's, passivant's or step's energy was checked. On SiO₂ on strained Si₀.₅Ge₀.₅(001): The disorder of so small a cell leaves a built-in field of about 0.5 V/nm in the film, in HSE06, which shifts its levels with depth."}], "members": [{"member": "0%: a dangling bond on Si, backed by two Si and one O, with Si", "note": "In HSE06 and r²SCAN the H that is given off ends bonded to Si12, and not as a free atom.", "HSE06": 0.49, "HISS": 0.63, "LC-ωPBE": 0.75, "r²SCAN": 0.48, "r²SCAN+rVV10": 0.48}, {"member": "25%: a dangling bond on Si, backed by two Si and one O, with Si₀.₇₅Ge₀.₂₅", "note": "In HSE06 and r²SCAN the H that is given off ends bonded to Si12, and not as a free atom.", "HSE06": 0.48, "HISS": 0.61, "LC-ωPBE": 0.72, "r²SCAN": 0.47, "r²SCAN+rVV10": 0.47, "RPBE": 0.41}, {"member": "50%: a dangling bond on Si, backed by one Ge, one O and one Si, with Si₀.₅Ge₀.₅", "note": "In HSE06 and r²SCAN the H that is given off ends bonded to Si12, and not as a free atom.", "HSE06": 0.6, "HISS": 0.72}], "agreement": {"margin": 0.05, "all methods": {"on_each_member's_sign": {"agree": 3, "disagree": 0}, "on_each_pair's_order": {"agree": 2, "disagree": 0, "too_close_to_tell": 1}}, "HISS against HSE06": {"on_each_member's_sign": {"agree": 3, "disagree": 0}, "on_each_pair's_order": {"agree": 2, "disagree": 0, "too_close_to_tell": 1}, "mean_difference": 0.13, "mean_absolute_difference_as_percent_of_the_mean_size": 24.8, "mean_absolute_difference_in_changes_between_members_as_percent_of_their_mean_size": 16.7}, "LC-ωPBE against HSE06": {"on_each_member's_sign": {"agree": 2, "disagree": 0}, "on_each_pair's_order": {"agree": 0, "disagree": 0, "too_close_to_tell": 1}, "mean_difference": 0.25, "mean_absolute_difference_as_percent_of_the_mean_size": 51.5, "mean_absolute_difference_in_changes_between_members_as_percent_of_their_mean_size": null}, "r²SCAN against HSE06": {"on_each_member's_sign": {"agree": 2, "disagree": 0}, "on_each_pair's_order": {"agree": 0, "disagree": 0, "too_close_to_tell": 1}, "mean_difference": -0.01, "mean_absolute_difference_as_percent_of_the_mean_size": 2.1, "mean_absolute_difference_in_changes_between_members_as_percent_of_their_mean_size": null}, "r²SCAN+rVV10 against HSE06": {"on_each_member's_sign": {"agree": 2, "disagree": 0}, "on_each_pair's_order": {"agree": 0, "disagree": 0, "too_close_to_tell": 1}, "mean_difference": -0.01, "mean_absolute_difference_as_percent_of_the_mean_size": 2.1, "mean_absolute_difference_in_changes_between_members_as_percent_of_their_mean_size": null}}}, {"quantity": "the reaction energy, in eV", "methods_and_checks": [{"for": ["0%: a dangling bond on Si, backed by two Si and one O, with Si"], "about": "Plane-wave PAW DFT, with waves that fade out about a cutoff of 510 eV and end at 561, the one k-point (¼, ¼, ¼) and 0.01 eV of Gaussian smearing. A learned potential proposed each route, and r²SCAN and HSE06 each relaxed its ends and its elastic band, unless a member's note says otherwise. The other hybrids are single points on HSE06's path, and the other functionals on r²SCAN's. Each member has its own lowest route, so the partner atoms can differ, as well as what the series changes. A route has a start and an end. Each is this route's own local minimum, with the reactants or the products side by side, and their lowest form can lie well under it. A site alone was relaxed once from the clean stack's structure, with no search for lower forms. Against 10 measured activation energies of H₂'s reaction with dangling bonds and of the H's loss, with zero-point terms, HSE06 was 0.35 eV off on average (16% of their size). That missed our marks, but beat predicting no change between like cases. The others' mean misses were: HISS 0.36 eV (17%), r²SCAN 0.39 eV (18%). At the Si and Ge of a channel, its barriers counted from H₂ in the gas were on average 0.33 eV too low (21%), and its energies to free an H atom 0.48 eV too high (18%). Some of the measured barriers count from H₂ dissolved in the oxide, which could move that first error by 0.1 eV (6%) either way. Those are all in Si, SiGe, SiC or SiO₂, and no other material's, passivant's or step's energy was checked. On SiO₂ on Si(001) (model 3): The disorder of so small a cell leaves a built-in field of about 0.5 V/nm in the film, in HSE06, which shifts its levels with depth."}, {"for": ["25%: a dangling bond on Si, backed by two Si and one O, with Si₀.₇₅Ge₀.₂₅"], "about": "Plane-wave PAW DFT, with waves that fade out about a cutoff of 510 eV and end at 561, the one k-point (¼, ¼, ¼) and 0.01 eV of Gaussian smearing. A learned potential proposed each route, and r²SCAN and HSE06 each relaxed its ends and its elastic band, unless a member's note says otherwise. The other hybrids are single points on HSE06's path, and the other functionals on r²SCAN's. Each member has its own lowest route, so the partner atoms can differ, as well as what the series changes. A route has a start and an end. Each is this route's own local minimum, with the reactants or the products side by side, and their lowest form can lie well under it. A site alone was relaxed once from the clean stack's structure, with no search for lower forms. Against 10 measured activation energies of H₂'s reaction with dangling bonds and of the H's loss, with zero-point terms, HSE06 was 0.35 eV off on average (16% of their size). That missed our marks, but beat predicting no change between like cases. The others' mean misses were: HISS 0.36 eV (17%), r²SCAN 0.39 eV (18%). At the Si and Ge of a channel, its barriers counted from H₂ in the gas were on average 0.33 eV too low (21%), and its energies to free an H atom 0.48 eV too high (18%). Some of the measured barriers count from H₂ dissolved in the oxide, which could move that first error by 0.1 eV (6%) either way. Those are all in Si, SiGe, SiC or SiO₂, and no other material's, passivant's or step's energy was checked. On SiO₂ on strained Si₀.₇₅Ge₀.₂₅(001): The disorder of so small a cell leaves a built-in field of about 0.5 V/nm in the film, in HSE06, which shifts its levels with depth. The alloy's order has two planes of pure Si and two of half Ge in turn, which a trend with depth will follow. The three planes beside interface 2 have no Ge."}, {"for": ["50%: a dangling bond on Si, backed by one Ge, one O and one Si, with Si₀.₅Ge₀.₅"], "about": "Plane-wave PAW DFT, with waves that fade out about a cutoff of 510 eV and end at 561, the one k-point (¼, ¼, ¼) and 0.01 eV of Gaussian smearing. A learned potential proposed each route, and r²SCAN and HSE06 each relaxed its ends and its elastic band, unless a member's note says otherwise. The other hybrids are single points on HSE06's path, and the other functionals on r²SCAN's. Each member has its own lowest route, so the partner atoms can differ, as well as what the series changes. A route has a start and an end. Each is this route's own local minimum, with the reactants or the products side by side, and their lowest form can lie well under it. A site alone was relaxed once from the clean stack's structure, with no search for lower forms. Against 10 measured activation energies of H₂'s reaction with dangling bonds and of the H's loss, with zero-point terms, HSE06 was 0.35 eV off on average (16% of their size). That missed our marks, but beat predicting no change between like cases. The others' mean misses were: HISS 0.36 eV (17%), r²SCAN 0.39 eV (18%). At the Si and Ge of a channel, its barriers counted from H₂ in the gas were on average 0.33 eV too low (21%), and its energies to free an H atom 0.48 eV too high (18%). Some of the measured barriers count from H₂ dissolved in the oxide, which could move that first error by 0.1 eV (6%) either way. Those are all in Si, SiGe, SiC or SiO₂, and no other material's, passivant's or step's energy was checked. On SiO₂ on strained Si₀.₅Ge₀.₅(001): The disorder of so small a cell leaves a built-in field of about 0.5 V/nm in the film, in HSE06, which shifts its levels with depth."}], "members": [{"member": "0%: a dangling bond on Si, backed by two Si and one O, with Si", "note": "In HSE06 and r²SCAN the H that is given off ends bonded to Si12, and not as a free atom.", "HSE06": -0.01, "HISS": -0.01, "LC-ωPBE": 0.0, "r²SCAN": -0.05, "r²SCAN+rVV10": -0.05}, {"member": "25%: a dangling bond on Si, backed by two Si and one O, with Si₀.₇₅Ge₀.₂₅", "note": "In HSE06 and r²SCAN the H that is given off ends bonded to Si12, and not as a free atom.", "HSE06": -0.01, "HISS": 0.01, "LC-ωPBE": 0.04, "r²SCAN": -0.05, "r²SCAN+rVV10": -0.04, "RPBE": -0.05}, {"member": "50%: a dangling bond on Si, backed by one Ge, one O and one Si, with Si₀.₅Ge₀.₅", "note": "In HSE06 and r²SCAN the H that is given off ends bonded to Si12, and not as a free atom.", "HSE06": -0.15, "HISS": -0.11}], "agreement": {"margin": 0.05, "all methods": {"on_each_member's_sign": {"agree": 1, "disagree": 0, "too_close_to_tell": 2}, "on_each_pair's_order": {"agree": 2, "disagree": 0, "too_close_to_tell": 1}}, "HISS against HSE06": {"on_each_member's_sign": {"agree": 1, "disagree": 0, "too_close_to_tell": 2}, "on_each_pair's_order": {"agree": 2, "disagree": 0, "too_close_to_tell": 1}, "mean_difference": 0.02, "mean_absolute_difference_as_percent_of_the_mean_size": 35.3, "mean_absolute_difference_in_changes_between_members_as_percent_of_their_mean_size": 28.6}, "LC-ωPBE against HSE06": {"on_each_member's_sign": {"agree": 0, "disagree": 0, "too_close_to_tell": 2}, "on_each_pair's_order": {"agree": 0, "disagree": 0, "too_close_to_tell": 1}, "mean_difference": 0.03, "mean_absolute_difference_as_percent_of_the_mean_size": null, "mean_absolute_difference_in_changes_between_members_as_percent_of_their_mean_size": null}, "r²SCAN against HSE06": {"on_each_member's_sign": {"agree": 0, "disagree": 0, "too_close_to_tell": 2}, "on_each_pair's_order": {"agree": 0, "disagree": 0, "too_close_to_tell": 1}, "mean_difference": -0.04, "mean_absolute_difference_as_percent_of_the_mean_size": null, "mean_absolute_difference_in_changes_between_members_as_percent_of_their_mean_size": null}, "r²SCAN+rVV10 against HSE06": {"on_each_member's_sign": {"agree": 0, "disagree": 0, "too_close_to_tell": 2}, "on_each_pair's_order": {"agree": 0, "disagree": 0, "too_close_to_tell": 1}, "mean_difference": -0.035, "mean_absolute_difference_as_percent_of_the_mean_size": null, "mean_absolute_difference_in_changes_between_members_as_percent_of_their_mean_size": null}}}, {"quantity": "the top's height over the separated reactants, with the site neutral, any molecule in the gas and any carrier at the band edge of the material that each member names, in eV", "methods_and_checks": [{"for": ["0%: a dangling bond on Si, backed by two Si and one O, with Si"], "about": "Plane-wave PAW DFT, with waves that fade out about a cutoff of 510 eV and end at 561, the one k-point (¼, ¼, ¼) and 0.01 eV of Gaussian smearing. A learned potential proposed each route, and r²SCAN and HSE06 each relaxed its ends and its elastic band, unless a member's note says otherwise. The other hybrids are single points on HSE06's path, and the other functionals on r²SCAN's. Each member has its own lowest route, so the partner atoms can differ, as well as what the series changes. A route has a start and an end. Each is this route's own local minimum, with the reactants or the products side by side, and their lowest form can lie well under it. A site alone was relaxed once from the clean stack's structure, with no search for lower forms. Against 10 measured activation energies of H₂'s reaction with dangling bonds and of the H's loss, with zero-point terms, HSE06 was 0.35 eV off on average (16% of their size). That missed our marks, but beat predicting no change between like cases. The others' mean misses were: HISS 0.36 eV (17%), r²SCAN 0.39 eV (18%). At the Si and Ge of a channel, its barriers counted from H₂ in the gas were on average 0.33 eV too low (21%), and its energies to free an H atom 0.48 eV too high (18%). Some of the measured barriers count from H₂ dissolved in the oxide, which could move that first error by 0.1 eV (6%) either way. Those are all in Si, SiGe, SiC or SiO₂, and no other material's, passivant's or step's energy was checked. On SiO₂ on Si(001) (model 3): The disorder of so small a cell leaves a built-in field of about 0.5 V/nm in the film, in HSE06, which shifts its levels with depth."}, {"for": ["25%: a dangling bond on Si, backed by two Si and one O, with Si₀.₇₅Ge₀.₂₅"], "about": "Plane-wave PAW DFT, with waves that fade out about a cutoff of 510 eV and end at 561, the one k-point (¼, ¼, ¼) and 0.01 eV of Gaussian smearing. A learned potential proposed each route, and r²SCAN and HSE06 each relaxed its ends and its elastic band, unless a member's note says otherwise. The other hybrids are single points on HSE06's path, and the other functionals on r²SCAN's. Each member has its own lowest route, so the partner atoms can differ, as well as what the series changes. A route has a start and an end. Each is this route's own local minimum, with the reactants or the products side by side, and their lowest form can lie well under it. A site alone was relaxed once from the clean stack's structure, with no search for lower forms. Against 10 measured activation energies of H₂'s reaction with dangling bonds and of the H's loss, with zero-point terms, HSE06 was 0.35 eV off on average (16% of their size). That missed our marks, but beat predicting no change between like cases. The others' mean misses were: HISS 0.36 eV (17%), r²SCAN 0.39 eV (18%). At the Si and Ge of a channel, its barriers counted from H₂ in the gas were on average 0.33 eV too low (21%), and its energies to free an H atom 0.48 eV too high (18%). Some of the measured barriers count from H₂ dissolved in the oxide, which could move that first error by 0.1 eV (6%) either way. Those are all in Si, SiGe, SiC or SiO₂, and no other material's, passivant's or step's energy was checked. On SiO₂ on strained Si₀.₇₅Ge₀.₂₅(001): The disorder of so small a cell leaves a built-in field of about 0.5 V/nm in the film, in HSE06, which shifts its levels with depth. The alloy's order has two planes of pure Si and two of half Ge in turn, which a trend with depth will follow. The three planes beside interface 2 have no Ge."}, {"for": ["50%: a dangling bond on Si, backed by one Ge, one O and one Si, with Si₀.₅Ge₀.₅"], "about": "Plane-wave PAW DFT, with waves that fade out about a cutoff of 510 eV and end at 561, the one k-point (¼, ¼, ¼) and 0.01 eV of Gaussian smearing. A learned potential proposed each route, and r²SCAN and HSE06 each relaxed its ends and its elastic band, unless a member's note says otherwise. The other hybrids are single points on HSE06's path, and the other functionals on r²SCAN's. Each member has its own lowest route, so the partner atoms can differ, as well as what the series changes. A route has a start and an end. Each is this route's own local minimum, with the reactants or the products side by side, and their lowest form can lie well under it. A site alone was relaxed once from the clean stack's structure, with no search for lower forms. Against 10 measured activation energies of H₂'s reaction with dangling bonds and of the H's loss, with zero-point terms, HSE06 was 0.35 eV off on average (16% of their size). That missed our marks, but beat predicting no change between like cases. The others' mean misses were: HISS 0.36 eV (17%), r²SCAN 0.39 eV (18%). At the Si and Ge of a channel, its barriers counted from H₂ in the gas were on average 0.33 eV too low (21%), and its energies to free an H atom 0.48 eV too high (18%). Some of the measured barriers count from H₂ dissolved in the oxide, which could move that first error by 0.1 eV (6%) either way. Those are all in Si, SiGe, SiC or SiO₂, and no other material's, passivant's or step's energy was checked. On SiO₂ on strained Si₀.₅Ge₀.₅(001): The disorder of so small a cell leaves a built-in field of about 0.5 V/nm in the film, in HSE06, which shifts its levels with depth."}], "members": [{"member": "0%: a dangling bond on Si, backed by two Si and one O, with Si", "note": "In HSE06 and r²SCAN the H that is given off ends bonded to Si12, and not as a free atom.", "HSE06": 1.07, "HISS": 1.18, "LC-ωPBE": 1.33, "r²SCAN": 0.95, "r²SCAN+rVV10": 0.85, "RPBE": 1.21}, {"member": "25%: a dangling bond on Si, backed by two Si and one O, with Si₀.₇₅Ge₀.₂₅", "note": "In HSE06 and r²SCAN the H that is given off ends bonded to Si12, and not as a free atom.", "HSE06": 1.06, "HISS": 1.18, "LC-ωPBE": 1.33, "r²SCAN": 0.95, "r²SCAN+rVV10": 0.85, "RPBE": 1.21}, {"member": "50%: a dangling bond on Si, backed by one Ge, one O and one Si, with Si₀.₅Ge₀.₅", "note": "In HSE06 and r²SCAN the H that is given off ends bonded to Si12, and not as a free atom.", "HSE06": 1.04, "HISS": 1.17, "LC-ωPBE": 1.33, "r²SCAN": 0.92, "r²SCAN+rVV10": 0.82, "RPBE": 1.18}], "agreement": {"margin": 0.05, "all methods": {"on_each_member's_sign": {"agree": 3, "disagree": 0}, "on_each_pair's_order": {"agree": 0, "disagree": 0, "too_close_to_tell": 3}}, "HISS against HSE06": {"on_each_member's_sign": {"agree": 3, "disagree": 0}, "on_each_pair's_order": {"agree": 0, "disagree": 0, "too_close_to_tell": 3}, "mean_difference": 0.12, "mean_absolute_difference_as_percent_of_the_mean_size": 11.4, "mean_absolute_difference_in_changes_between_members_as_percent_of_their_mean_size": null}, "LC-ωPBE against HSE06": {"on_each_member's_sign": {"agree": 3, "disagree": 0}, "on_each_pair's_order": {"agree": 0, "disagree": 0, "too_close_to_tell": 3}, "mean_difference": 0.273, "mean_absolute_difference_as_percent_of_the_mean_size": 25.9, "mean_absolute_difference_in_changes_between_members_as_percent_of_their_mean_size": null}, "r²SCAN against HSE06": {"on_each_member's_sign": {"agree": 3, "disagree": 0}, "on_each_pair's_order": {"agree": 0, "disagree": 0, "too_close_to_tell": 3}, "mean_difference": -0.117, "mean_absolute_difference_as_percent_of_the_mean_size": 11.0, "mean_absolute_difference_in_changes_between_members_as_percent_of_their_mean_size": null}, "r²SCAN+rVV10 against HSE06": {"on_each_member's_sign": {"agree": 3, "disagree": 0}, "on_each_pair's_order": {"agree": 0, "disagree": 0, "too_close_to_tell": 3}, "mean_difference": -0.217, "mean_absolute_difference_as_percent_of_the_mean_size": 20.5, "mean_absolute_difference_in_changes_between_members_as_percent_of_their_mean_size": null}, "RPBE against HSE06": {"on_each_member's_sign": {"agree": 3, "disagree": 0}, "on_each_pair's_order": {"agree": 0, "disagree": 0, "too_close_to_tell": 3}, "mean_difference": 0.143, "mean_absolute_difference_as_percent_of_the_mean_size": 13.6, "mean_absolute_difference_in_changes_between_members_as_percent_of_their_mean_size": null}}}, {"quantity": "the reaction energy between the separated reactants and products, in eV", "methods_and_checks": [{"for": ["0%: a dangling bond on Si, backed by two Si and one O, with Si"], "about": "Plane-wave PAW DFT, with waves that fade out about a cutoff of 510 eV and end at 561, the one k-point (¼, ¼, ¼) and 0.01 eV of Gaussian smearing. A learned potential proposed each route, and r²SCAN and HSE06 each relaxed its ends and its elastic band, unless a member's note says otherwise. The other hybrids are single points on HSE06's path, and the other functionals on r²SCAN's. Each member has its own lowest route, so the partner atoms can differ, as well as what the series changes. A route has a start and an end. Each is this route's own local minimum, with the reactants or the products side by side, and their lowest form can lie well under it. A site alone was relaxed once from the clean stack's structure, with no search for lower forms. Against 10 measured activation energies of H₂'s reaction with dangling bonds and of the H's loss, with zero-point terms, HSE06 was 0.35 eV off on average (16% of their size). That missed our marks, but beat predicting no change between like cases. The others' mean misses were: HISS 0.36 eV (17%), r²SCAN 0.39 eV (18%). At the Si and Ge of a channel, its barriers counted from H₂ in the gas were on average 0.33 eV too low (21%), and its energies to free an H atom 0.48 eV too high (18%). Some of the measured barriers count from H₂ dissolved in the oxide, which could move that first error by 0.1 eV (6%) either way. Those are all in Si, SiGe, SiC or SiO₂, and no other material's, passivant's or step's energy was checked. On SiO₂ on Si(001) (model 3): The disorder of so small a cell leaves a built-in field of about 0.5 V/nm in the film, in HSE06, which shifts its levels with depth."}, {"for": ["25%: a dangling bond on Si, backed by two Si and one O, with Si₀.₇₅Ge₀.₂₅"], "about": "Plane-wave PAW DFT, with waves that fade out about a cutoff of 510 eV and end at 561, the one k-point (¼, ¼, ¼) and 0.01 eV of Gaussian smearing. A learned potential proposed each route, and r²SCAN and HSE06 each relaxed its ends and its elastic band, unless a member's note says otherwise. The other hybrids are single points on HSE06's path, and the other functionals on r²SCAN's. Each member has its own lowest route, so the partner atoms can differ, as well as what the series changes. A route has a start and an end. Each is this route's own local minimum, with the reactants or the products side by side, and their lowest form can lie well under it. A site alone was relaxed once from the clean stack's structure, with no search for lower forms. Against 10 measured activation energies of H₂'s reaction with dangling bonds and of the H's loss, with zero-point terms, HSE06 was 0.35 eV off on average (16% of their size). That missed our marks, but beat predicting no change between like cases. The others' mean misses were: HISS 0.36 eV (17%), r²SCAN 0.39 eV (18%). At the Si and Ge of a channel, its barriers counted from H₂ in the gas were on average 0.33 eV too low (21%), and its energies to free an H atom 0.48 eV too high (18%). Some of the measured barriers count from H₂ dissolved in the oxide, which could move that first error by 0.1 eV (6%) either way. Those are all in Si, SiGe, SiC or SiO₂, and no other material's, passivant's or step's energy was checked. On SiO₂ on strained Si₀.₇₅Ge₀.₂₅(001): The disorder of so small a cell leaves a built-in field of about 0.5 V/nm in the film, in HSE06, which shifts its levels with depth. The alloy's order has two planes of pure Si and two of half Ge in turn, which a trend with depth will follow. The three planes beside interface 2 have no Ge."}, {"for": ["50%: a dangling bond on Si, backed by one Ge, one O and one Si, with Si₀.₅Ge₀.₅"], "about": "Plane-wave PAW DFT, with waves that fade out about a cutoff of 510 eV and end at 561, the one k-point (¼, ¼, ¼) and 0.01 eV of Gaussian smearing. A learned potential proposed each route, and r²SCAN and HSE06 each relaxed its ends and its elastic band, unless a member's note says otherwise. The other hybrids are single points on HSE06's path, and the other functionals on r²SCAN's. Each member has its own lowest route, so the partner atoms can differ, as well as what the series changes. A route has a start and an end. Each is this route's own local minimum, with the reactants or the products side by side, and their lowest form can lie well under it. A site alone was relaxed once from the clean stack's structure, with no search for lower forms. Against 10 measured activation energies of H₂'s reaction with dangling bonds and of the H's loss, with zero-point terms, HSE06 was 0.35 eV off on average (16% of their size). That missed our marks, but beat predicting no change between like cases. The others' mean misses were: HISS 0.36 eV (17%), r²SCAN 0.39 eV (18%). At the Si and Ge of a channel, its barriers counted from H₂ in the gas were on average 0.33 eV too low (21%), and its energies to free an H atom 0.48 eV too high (18%). Some of the measured barriers count from H₂ dissolved in the oxide, which could move that first error by 0.1 eV (6%) either way. Those are all in Si, SiGe, SiC or SiO₂, and no other material's, passivant's or step's energy was checked. On SiO₂ on strained Si₀.₅Ge₀.₅(001): The disorder of so small a cell leaves a built-in field of about 0.5 V/nm in the film, in HSE06, which shifts its levels with depth."}], "members": [{"member": "0%: a dangling bond on Si, backed by two Si and one O, with Si", "note": "In HSE06 and r²SCAN the H that is given off ends bonded to Si12, and not as a free atom.", "HSE06": 1.2, "HISS": 1.13, "LC-ωPBE": 1.09, "r²SCAN": 1.3, "r²SCAN+rVV10": 1.27, "RPBE": 1.44}, {"member": "25%: a dangling bond on Si, backed by two Si and one O, with Si₀.₇₅Ge₀.₂₅", "note": "In HSE06 and r²SCAN the H that is given off ends bonded to Si12, and not as a free atom.", "HSE06": 1.2, "HISS": 1.13, "LC-ωPBE": 1.09, "r²SCAN": 1.31, "r²SCAN+rVV10": 1.27, "RPBE": 1.44}, {"member": "50%: a dangling bond on Si, backed by one Ge, one O and one Si, with Si₀.₅Ge₀.₅", "note": "In HSE06 and r²SCAN the H that is given off ends bonded to Si12, and not as a free atom.", "HSE06": 1.21, "HISS": 1.14, "LC-ωPBE": 1.1, "r²SCAN": 1.32, "r²SCAN+rVV10": 1.29, "RPBE": 1.46}], "agreement": {"margin": 0.05, "all methods": {"on_each_member's_sign": {"agree": 3, "disagree": 0}, "on_each_pair's_order": {"agree": 0, "disagree": 0, "too_close_to_tell": 3}}, "HISS against HSE06": {"on_each_member's_sign": {"agree": 3, "disagree": 0}, "on_each_pair's_order": {"agree": 0, "disagree": 0, "too_close_to_tell": 3}, "mean_difference": -0.07, "mean_absolute_difference_as_percent_of_the_mean_size": 5.8, "mean_absolute_difference_in_changes_between_members_as_percent_of_their_mean_size": null}, "LC-ωPBE against HSE06": {"on_each_member's_sign": {"agree": 3, "disagree": 0}, "on_each_pair's_order": {"agree": 0, "disagree": 0, "too_close_to_tell": 3}, "mean_difference": -0.11, "mean_absolute_difference_as_percent_of_the_mean_size": 9.1, "mean_absolute_difference_in_changes_between_members_as_percent_of_their_mean_size": null}, "r²SCAN against HSE06": {"on_each_member's_sign": {"agree": 3, "disagree": 0}, "on_each_pair's_order": {"agree": 0, "disagree": 0, "too_close_to_tell": 3}, "mean_difference": 0.107, "mean_absolute_difference_as_percent_of_the_mean_size": 8.9, "mean_absolute_difference_in_changes_between_members_as_percent_of_their_mean_size": null}, "r²SCAN+rVV10 against HSE06": {"on_each_member's_sign": {"agree": 3, "disagree": 0}, "on_each_pair's_order": {"agree": 0, "disagree": 0, "too_close_to_tell": 3}, "mean_difference": 0.0733, "mean_absolute_difference_as_percent_of_the_mean_size": 6.1, "mean_absolute_difference_in_changes_between_members_as_percent_of_their_mean_size": null}, "RPBE against HSE06": {"on_each_member's_sign": {"agree": 3, "disagree": 0}, "on_each_pair's_order": {"agree": 0, "disagree": 0, "too_close_to_tell": 3}, "mean_difference": 0.243, "mean_absolute_difference_as_percent_of_the_mean_size": 20.2, "mean_absolute_difference_in_changes_between_members_as_percent_of_their_mean_size": null}}}]}